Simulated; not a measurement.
{"formula": "AuIBr3", "space_group": "P1", "property": "Bader charges", "method": {"name": "r²SCAN+rVV10, with Bader's analysis of the density", "program": "our DFT code", "known_error": "In our tests on over 100 crystals, our DFT code's and VASP's mean charges of an element differed by 0.01 e in the median, and by about 0.3 e at most, in perchlorates, where our DFT code's match a calculation with all the electrons."}, "notes": ["Sites are numbered by element in the order of the structure's list, and are given only where an element's atoms differ by 0.05 e or more.", "A Bader charge is not an oxidation state: in a salt it's usually smaller, and in an alloy it also counts how the atoms share the space.", "Our own script averages the atoms' charges, and gives any maximum of the density on a bond between two like atoms of a non-metal or metalloid to those atoms.", "Electrons between the atoms, as in an electride, count as an atom's unless the density has a maximum there.", "The values leave out spin–orbit coupling."], "caution": "The crystal's structure or ground state is in some doubt; see the notes after the results.", "structure": {"cell": {"a": 4.217, "b": 6.446, "c": 12.428, "alpha": 84.07, "beta": 76.75, "gamma": 84.56}, "sites": [["Au", "1a", 0, 0, 0], ["Au", "1a", 0.4016, 0.7042, 0.5089], ["I", "1a", -0.2325, 0.1948, 0.1771], ["I", "1a", 1.0894, 0.9567, 0.6599], ["Br", "1a", -0.2797, 0.2549, 0.8866], ["Br", "1a", 0.684, 0.5453, 0.339], ["Br", "1a", 0.1024, 0.0104, 0.4263], ["Br", "1a", 0.6567, 0.4463, 0.6246], ["Br", "1a", 1.2261, -0.2397, 0.8451], ["Br", "1a", 1.3004, 0.7288, 0.0973]], "relaxed_in": "r²SCAN+rVV10", "starting_structure": "a calculated one from the Alexandria database"}, "values": {"mean_charges_e": {"Au": 0.42, "I": 0.26, "Br": -0.23}, "charges_of_unlike_sites_e": {"I1": 0.08, "I2": 0.44, "Br1": -0.31, "Br2": -0.23, "Br3": -0.18, "Br4": -0.29, "Br5": -0.11, "Br6": -0.24}, "mean_basin_volumes_Å3": {"Au": 22.1, "I": 37.7, "Br": 34.4}}, "ground_state": {"method": "r²SCAN+rVV10", "program": "our DFT code", "energy_above_hull_meV_per_atom": 63, "magnetic_order": "none"}, "notes_on_the_results": {"notes": ["The remaining notes are on the crystal's structure and ground state.", "The crystal's relaxation moved far from the starting structure.", "The ground state's bands, in r²SCAN+rVV10, touch or overlap only slightly, and that functional can close a real gap.", "Spin–orbit coupling takes the ground state's density of states at the Fermi level from 0.09 to 0.12 per eV per atom."]}, "run_times": {"this_property": ["Our DFT code, r²SCAN+rVV10 single point with Bader charges (10 atoms, 288 k-points): 48 s on 16 vCPUs (Intel Xeon)."]}}